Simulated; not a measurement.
{"formula": "ScZrTi", "space_group": "P-6m2", "property": "electric field gradients and quadrupole couplings", "method": {"name": "r²SCAN", "program": "dft", "known_error": "In our tests on 74 crystals, none a known magnet or with a U, 83 quadrupole couplings lay typically 10% from the measured ones, but small ones can be far off, and in four salts with nearly degenerate d orbitals Fe's Mössbauer splittings were mostly 1.6 to 3 times too large."}, "notes": ["The gradients are for atoms at rest. Vzz is the tensor's principal value of largest size. A coupling is the size of eQVzz/h, for the isotope's tabulated quadrupole moment Q (Stone, IAEA, INDC(NDS)-0833, 2021).", "The gradients are those of the magnetic state, whose order, uneven filling of the orbitals or slight distortion can give a site a gradient or an asymmetry that the structure's symmetry forbids. Where it makes a site's atoms differ, the largest is given. An NQR line leaves out the hyperfine field of that order, which would split it.", "The remaining notes are on the crystal's structure and ground state.", "r²SCAN can give a metal moments that are too large, or that the real one lacks, and can choose the wrong order."], "caution": "Some of these results are doubtful; see the notes after them.", "values": {"sites": {"Sc": {"Vzz_1e21_V_per_m2": -0.54, "asymmetry": 0.0, "Vzz_axis": "along c (towards a neighbouring Sc)", "isotope": "45Sc", "quadrupole_coupling_size_MHz": 2.86, "highest_NQR_line_MHz": 0.613}, "Zr": {"Vzz_1e21_V_per_m2": -5.69, "asymmetry": 0.0, "isotope": "91Zr", "quadrupole_coupling_size_MHz": 24.2, "highest_NQR_line_MHz": 7.26}, "Ti": {"Vzz_1e21_V_per_m2": -2.79, "asymmetry": 0.0, "isotope": "49Ti", "quadrupole_coupling_size_MHz": 16.6, "highest_NQR_line_MHz": 3.57}}}, "structure": {"cell": {"a": 4.886, "c": 3.106}, "sites": [["Sc", "1a", 0, 0, 0], ["Zr", "1d", "1/3", "2/3", 0.5], ["Ti", "1e", "2/3", "1/3", 0]], "relaxed_in": "r²SCAN", "starting_structure": "a calculated one from the Alexandria database"}, "ground_state": {"method": "r²SCAN", "program": "dft", "energy_above_hull_meV_per_atom": 83, "magnetic_order": "ferromagnetic"}, "notes_on_the_results": {"notes": ["At Zr and Ti, a coarser mesh of k-points may change the gradient by up to a quarter, or by 0.04 × 10²¹ V/m² where it is small."]}, "run_times": {"this_property": ["r²SCAN single point with electric field gradients (3 atoms, 19,044 k-points, spin-polarised): 87 s on 16 vCPUs (Intel Xeon).", "r²SCAN single point with electric field gradients (3 atoms, 7,514 k-points, spin-polarised): 3.5 min on 4 vCPUs (Intel Xeon).", "Together these used 37 vCPU-minutes."]}}